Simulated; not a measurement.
{"formula": "SrSiO3", "space_group": "Pna2_1", "property": "electric field gradients and quadrupole couplings", "method": {"name": "r²SCAN", "program": "dft", "known_error": "In our tests on 74 crystals, 83 quadrupole couplings of various elements lay typically 10% from the measured ones, and within 25% four times in five, though small ones can be far off."}, "notes": ["The gradients are for atoms at rest. Vzz is the tensor's principal value of largest size. A coupling is the size of eQVzz/h, for the isotope's tabulated quadrupole moment Q (Stone, IAEA, INDC(NDS)-0833, 2021). A site's number counts its element's sites in the structure's order.", "The remaining notes are on the crystal's structure and ground state.", "The gap in r²SCAN is typically 20 to 30% too narrow, by our tests."], "caution": "The crystal's structure or ground state is in some doubt; see the notes after the results.", "values": {"sites": {"Sr": {"Vzz_1e21_V_per_m2": -4.03, "asymmetry": 0.5, "isotope": "87Sr", "quadrupole_coupling_size_MHz": 29.7, "highest_NQR_line_MHz": 4.86}, "Si": {"Vzz_1e21_V_per_m2": 3.44, "asymmetry": 0.65}, "O1": {"Vzz_1e21_V_per_m2": 7.47, "asymmetry": 0.52, "Vzz_axis": "at 20° to its shortest bond (to Si)", "isotope": "17O", "quadrupole_coupling_size_MHz": 4.62, "highest_NQR_line_MHz": 1.32}, "O2": {"Vzz_1e21_V_per_m2": 4.0, "asymmetry": 0.35, "Vzz_axis": "towards a neighbouring Si", "isotope": "17O", "quadrupole_coupling_size_MHz": 2.48, "highest_NQR_line_MHz": 0.726}, "O3": {"Vzz_1e21_V_per_m2": 3.99, "asymmetry": 0.09, "Vzz_axis": "towards a neighbouring Si", "isotope": "17O", "quadrupole_coupling_size_MHz": 2.47, "highest_NQR_line_MHz": 0.739}}}, "structure": {"cell": {"a": 6.445, "b": 11.327, "c": 4.688}, "sites": [["Sr", "4a", 0.0908, 0.1326, 0], ["Si", "4a", 0.1404, 0.4682, 0.0655], ["O", "4a", 0.0793, 0.5028, 0.3993], ["O", "4a", 0.1659, 0.0527, 0.4878], ["O", "4a", 0.2066, 0.3327, 0.037]], "relaxed_in": "r²SCAN", "starting_structure": "a calculated one from the Alexandria database"}, "ground_state": {"method": "r²SCAN", "program": "dft", "energy_above_hull_meV_per_atom": 75, "magnetic_order": "none"}, "notes_on_the_results": {"notes": ["By Löwdin's projections, O1's p orbital along the axis of Vzz holds 1.60 electrons, and the two across it 1.79 each on average; O2's p orbital along the axis of Vzz holds 1.64 electrons, and the two across it 1.75 each on average; O3's p orbital along the axis of Vzz holds 1.64 electrons, and the two across it 1.75 each on average. These counts move charge from anions to cations, so they compare only between sites with like neighbours, and to about 0.03 electron. In our tests an imbalance of under 0.2 electron followed the gradient poorly.", "The remaining notes are on the crystal's structure and ground state.", "The crystal lies 75 meV per atom above another structure of this formula, a measured one (COD 2006166) in space group C2/c."]}, "run_times": {"this_property": ["r²SCAN single point with electric field gradients (20 atoms, 120 k-points): 29 s on 4 vCPUs (AMD EPYC).", "r²SCAN single point (20 atoms, 120 k-points): 38 s on 4 vCPUs (AMD EPYC).", "Together these used 4.5 vCPU-minutes."]}}